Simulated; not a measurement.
{"material": "amorphous SiO₂/largely crystalline HfO₂ with an oxide layer of 50% Ge and 50% Rb, at 3.6×10¹⁴ cations/cm²", "family": "thinner and thicker dipole layers between amorphous silica and largely crystalline hafnia", "design": {"dopant": "Rb", "codopant": "Ge", "share": 50, "cations": 4}, "added_cations_1e14_per_cm2": {"Ge": 1.81, "Rb": 1.81}, "method": "Learned potentials made this structure. NEP89 quenched the two films, and PET-MAD relaxed them, and then, with every mass set to 25 u, melted the middle of the stack at 5000 K, held it at 3200 K for 4.5 ps, cooled it to 1400 K in 9 ps and then to 100 K, and relaxed it. r²SCAN at 500 eV (PAW, Γ point, dipole correction) then relaxed it for up to 12 steps, towards 0.12 eV/Å. Atoms tagged 0 stayed where the potentials put them, and those tagged 2 moved as one body. The undoped stacks' and crystalline oxides' values were calculated beforehand in the DFT code, with the same PAW files. A threshold shift is the vacuum step of a blank, which is the same stack with a layer of HfO₂, less this stack's. The blank's layer has as many cations as this one. What HSE06 adds to the blank is taken from a blank with eight. No cell was tested for whether bonds still join the silica to the hafnia.", "check_against_measurements": "At this dose the method failed its check. With La, Al and Y, mean shifts from the blank were 0.165 V off, where predicting no shift gives 0.166, though the three came out in the measured order. From the stack with no layer, which wasn't the check's zero, they were 0.05 V off. The measured values were interpolated or scaled from other doses, and the other elements and quantities are unchecked at this one. No measured shift was compared for Ge. No measured shift was compared for Rb.", "limits": "There is no silicon channel, gate metal or fixed charge, and the layer was put at the interface by hand. The potentials have no explicit long-range electrostatics. PET-MAD's energies favour large dipoles more than r²SCAN's do, so it probably exaggerates differences between layers. The slab's free faces can set its gap. The melt's height is fixed by an assumed volume for each oxide, which the added thickness mostly repeats.", "note": "This is one small glass. Its step scatters from glass to glass by 0.6 to 1.2 V, depending on the layer, so only the mean of many is a prediction. A state's shares are as the DFT code divides it among the atoms, and another division would give other shares.", "zero_of_the_shifts": "The blank only adds HfO₂ to HfO₂, which should shift nothing, yet its vacuum step lies 0.21 ± 0.05 V from that of the stack with no layer, for an unknown cause. So the zero of these shifts is unsure by about that much, and those from the blank were mostly more negative than the measured ones.", "threshold_shift_of_all_cells_V": {"mean": -0.811, "standard_error": 0.086, "cells": 125, "mean_from_the_stack_with_no_layer": -0.596}, "r2SCAN": {"vacuum_step_hafnia_less_silica_eV": -0.281, "slab_gap_eV": 3.918, "highest_filled_state_shares": {"Si": 0.0, "O": 0.95, "Hf": 0.05, "Ge": 0.0, "Rb": 0.0}, "lowest_empty_state_shares": {"Si": 0.36, "O": 0.6, "Hf": 0.01, "Ge": 0.01, "Rb": 0.02}, "threshold_shift_V": -1.432, "largest_force_left_eV_per_angstrom": 0.105, "dopants": {"Ge": {"effective_coordination_number": 3.96, "oxygen_bond_angstrom": 1.753, "share_of_its_oxygens_on_Si": 0.5, "share_of_its_oxygens_on_Hf": 0.5}, "Rb": {"effective_coordination_number": 6.64, "oxygen_bond_angstrom": 3.036, "share_of_its_oxygens_on_Si": 0.87, "share_of_its_oxygens_on_Hf": 0.47}}, "Si_O_Si_bridges": 40, "oxygens_on_one_Si": 16, "O_O_bonds": 0}, "structure_from_the_learned_potentials": {"cell_angstrom": [10.5, 10.5, 29.0], "elements": "Si O Si O O O O Si Si Si O Si Si O O O O O Si O O O Si Si O O Si O O Si Si O Si O O O O O Si O O Si O O O O O Si Si O O O O Si Si O O O O O O Si Si O O O O Si O Si O O O Hf Hf O Hf Hf O Hf Hf O O O O O O O O O Hf Hf Hf O O O O O O O Hf Hf Hf Hf O O O O Hf O O O Hf O O Hf O O O O O Hf O O O O O Hf O O O O Hf O Hf Hf Hf Hf O O O O O Hf Ge O Rb O Rb O O O Ge", "tags": "111110010000110110011101010101100001001110000101001011000001110010111011222111211211211111222111121211121212111112122212112122121112111112111221111111111", "positions_angstrom": [[5.189, 7.303, 11.695], [8.904, 6.826, 11.03], [1.138, 3.754, 11.143], [9.14, 9.858, 18.25], [7.242, 0.114, 10.285], [4.228, 0.771, 6.418], [3.615, 0.023, 8.773], [8.755, 6.207, 9.514], [8.544, 1.323, 6.534], [1.654, 8.799, 7.038], [7.317, 7.693, 6.515], [6.32, 3.353, 6.57], [2.336, 3.282, 15.631], [4.951, 3.378, 12.798], [10.498, 6.438, 8.959], [7.614, 10.463, 12.971], [8.752, 4.651, 10.058], [3.289, 8.769, 6.869], [4.272, 9.977, 7.388], [3.974, 6.96, 12.723], [0.636, 0.39, 12.8], [7.694, 6.965, 14.286], [1.027, 1.058, 6.249], [5.639, 3.207, 9.464], [3.034, 5.487, 8.435], [2.039, 7.988, 16.773], [7.544, 6.204, 7.158], [6.058, 8.648, 11.659], [8.376, 9.32, 8.398], [2.175, 9.561, 16.468], [9.165, 5.228, 11.548], [3.107, 3.1, 7.544], [0.102, 6.146, 7.38], [7.594, 2.522, 5.985], [7.888, 10.376, 6.118], [6.651, 2.826, 10.694], [9.104, 5.886, 6.851], [1.35, 9.315, 8.58], [0.668, 0.899, 14.366], [9.785, 0.152, 10.362], [0.265, 5.065, 11.692], [2.081, 4.222, 8.079], [1.308, 1.248, 7.855], [0.946, 4.78, 7.072], [2.177, 1.953, 5.471], [2.19, 3.578, 12.346], [8.712, 1.345, 8.178], [6.631, 10.152, 11.733], [7.343, 9.203, 7.118], [6.665, 4.953, 6.578], [3.614, 10.312, 16.454], [1.139, 9.95, 5.991], [4.298, 2.47, 10.094], [4.071, 5.692, 9.656], [8.544, 0.18, 9.302], [5.803, 9.532, 7.51], [6.145, 2.661, 8.049], [0.892, 7.412, 6.73], [7.179, 6.339, 8.737], [0.062, 2.514, 11.298], [1.432, 3.77, 9.527], [0.366, 0.944, 11.292], [2.012, 0.276, 8.966], [4.918, 3.121, 5.733], [3.221, 5.231, 10.917], [10.025, 1.533, 5.889], [1.768, 0.634, 10.502], [7.071, 5.735, 13.456], [5.344, 4.773, 9.312], [3.613, 2.255, 6.244], [4.636, 7.156, 10.123], [5.27, 0.539, 12.042], [1.97, 9.603, 21.68], [8.976, 7.931, 22.81], [0.237, 5.495, 21.202], [6.104, 3.995, 17.205], [8.858, 2.63, 20.658], [6.686, 7.897, 15.788], [8.985, 4.505, 21.707], [3.679, 4.855, 12.814], [7.65, 5.178, 17.486], [7.227, 6.686, 22.938], [1.326, 4.312, 16.338], [7.148, 1.026, 20.415], [5.474, 1.539, 22.384], [0.197, 8.023, 19.115], [8.672, 4.149, 15.874], [3.487, 2.633, 16.628], [1.693, 2.118, 14.704], [5.442, 1.405, 18.485], [3.717, 0.204, 22.217], [7.218, 0.203, 22.229], [5.473, 7.94, 22.804], [3.718, 8.82, 18.962], [3.776, 3.581, 20.176], [8.778, 1.833, 18.794], [1.827, 2.292, 18.669], [3.728, 9.126, 23.52], [7.219, 6.244, 19.266], [8.977, 1.535, 22.4], [0.016, 0.74, 18.463], [5.218, 3.508, 15.556], [5.29, 7.633, 19.003], [3.737, 5.498, 21.2], [3.771, 6.223, 19.273], [1.976, 1.539, 22.382], [5.64, 6.943, 17.126], [1.965, 7.032, 21.003], [6.756, 0.251, 14.787], [3.611, 1.072, 20.328], [8.406, 7.096, 17.081], [1.152, 10.089, 15.252], [2.071, 2.638, 20.715], [5.487, 4.512, 21.697], [9.642, 1.457, 14.59], [0.216, 0.201, 22.227], [5.467, 7.032, 20.998], [3.726, 6.684, 22.941], [9.204, 4.551, 18.48], [0.222, 9.121, 23.529], [7.679, 1.497, 16.393], [7.298, 0.438, 18.281], [7.216, 9.124, 23.529], [1.165, 5.579, 19.112], [1.986, 4.509, 21.699], [0.227, 6.68, 22.947], [7.157, 3.594, 20.175], [7.242, 5.496, 21.2], [0.218, 3.488, 20.284], [10.466, 2.166, 16.978], [1.671, 10.292, 17.877], [5.475, 9.604, 21.668], [3.516, 1.045, 18.066], [7.155, 9.677, 16.536], [0.553, 3.982, 18.16], [8.739, 7.931, 18.953], [5.471, 2.541, 20.572], [1.972, 7.935, 22.809], [6.902, 8.991, 19.099], [6.239, 6.087, 12.079], [0.266, 0.982, 20.401], [8.979, 7.028, 21.002], [8.97, 9.599, 21.683], [2.096, 7.502, 18.865], [9.057, 2.466, 15.952], [8.352, 4.861, 12.873], [0.024, 6.578, 15.166], [3.354, 4.283, 14.802], [1.487, 7.782, 11.05], [5.57, 1.769, 14.818], [6.041, 5.015, 14.474], [5.728, 9.093, 14.568], [5.226, 2.193, 11.595]]}, "structure_after_r2SCAN": {"cell_angstrom": [10.5, 10.5, 29.0], "elements": "Si O Si O O O O Si Si Si O Si Si O O O O O Si O O O Si Si O O Si O O Si Si O Si O O O O O Si O O Si O O O O O Si Si O O O O Si Si O O O O O O Si Si O O O O Si O Si O O O Hf Hf O Hf Hf O Hf Hf O O O O O O O O O Hf Hf Hf O O O O O O O Hf Hf Hf Hf O O O O Hf O O O Hf O O Hf O O O O O Hf O O O O O Hf O O O O Hf O Hf Hf Hf Hf O O O O O Hf Ge O Rb O Rb O O O Ge", "tags": "111110010000110110011101010101100001001110000101001011000001110010111011222111211211211111222111121211121212111112122212112122121112111112111221111111111", "positions_angstrom": [[5.014, 7.338, 11.619], [8.792, 6.744, 11.023], [1.049, 3.752, 11.155], [8.732, 9.438, 17.981], [7.268, 0.14, 10.317], [4.228, 0.771, 6.418], [3.615, 0.023, 8.773], [8.749, 6.176, 9.488], [8.544, 1.323, 6.534], [1.654, 8.799, 7.038], [7.317, 7.693, 6.515], [6.32, 3.353, 6.57], [2.102, 3.13, 15.517], [4.862, 3.289, 12.892], [10.498, 6.438, 8.959], [7.363, 10.302, 13.055], [8.713, 4.598, 9.964], [3.289, 8.769, 6.869], [4.272, 9.977, 7.388], [3.737, 7.023, 12.585], [0.575, 0.214, 12.712], [7.592, 6.813, 14.208], [1.027, 1.058, 6.249], [5.632, 3.226, 9.455], [3.034, 5.487, 8.435], [1.736, 7.736, 16.679], [7.544, 6.204, 7.158], [5.928, 8.645, 11.508], [8.376, 9.32, 8.398], [1.945, 9.304, 16.38], [8.996, 5.125, 11.507], [3.107, 3.1, 7.544], [0.102, 6.146, 7.38], [7.594, 2.522, 5.985], [7.888, 10.376, 6.118], [6.593, 2.886, 10.738], [9.104, 5.886, 6.851], [1.35, 9.315, 8.58], [0.518, 0.713, 14.285], [9.813, 0.104, 10.308], [0.089, 4.992, 11.717], [2.081, 4.222, 8.079], [1.308, 1.248, 7.855], [0.946, 4.78, 7.072], [2.177, 1.953, 5.471], [2.114, 3.725, 12.346], [8.712, 1.345, 8.178], [6.53, 10.126, 11.692], [7.343, 9.203, 7.118], [6.665, 4.953, 6.578], [3.393, 10.048, 16.371], [1.139, 9.95, 5.991], [4.284, 2.484, 10.056], [4.127, 5.655, 9.599], [8.544, 0.18, 9.302], [5.803, 9.532, 7.51], [6.145, 2.661, 8.049], [0.892, 7.412, 6.73], [7.179, 6.339, 8.737], [0.05, 2.457, 11.307], [1.404, 3.812, 9.544], [0.366, 0.892, 11.264], [2.012, 0.276, 8.966], [4.918, 3.121, 5.733], [3.528, 5.007, 10.902], [10.025, 1.533, 5.889], [1.785, 0.652, 10.494], [6.87, 5.656, 13.376], [5.394, 4.779, 9.152], [3.613, 2.255, 6.244], [4.526, 7.166, 10.031], [5.174, 0.532, 11.922], [1.63, 9.183, 21.563], [8.636, 7.512, 22.694], [-0.104, 5.075, 21.085], [5.778, 3.639, 17.035], [8.523, 2.21, 20.543], [6.344, 7.509, 15.707], [8.645, 4.086, 21.591], [3.671, 4.923, 12.836], [7.311, 4.809, 17.367], [6.886, 6.267, 22.821], [0.998, 4.031, 16.247], [6.804, 0.611, 20.313], [5.134, 1.12, 22.268], [-0.11, 7.896, 19.061], [8.241, 3.733, 15.691], [3.238, 2.454, 16.503], [1.54, 1.944, 14.568], [5.139, 1.118, 18.404], [3.377, -0.216, 22.1], [6.878, -0.216, 22.112], [5.133, 7.52, 22.687], [3.378, 8.383, 18.908], [3.437, 3.175, 20.07], [8.44, 1.375, 18.693], [1.531, 2.015, 18.544], [3.388, 8.706, 23.404], [6.892, 5.823, 19.156], [8.636, 1.116, 22.284], [-0.365, 0.253, 18.333], [4.954, 3.273, 15.352], [4.942, 7.205, 18.909], [3.396, 5.078, 21.084], [3.402, 5.804, 19.155], [1.635, 1.12, 22.266], [5.333, 6.513, 17.038], [1.625, 6.613, 20.887], [6.258, -0.116, 14.763], [3.271, 0.683, 20.206], [8.079, 6.737, 16.994], [0.952, 9.883, 15.155], [1.725, 2.224, 20.607], [5.146, 4.092, 21.58], [9.504, 1.28, 14.408], [-0.125, -0.218, 22.111], [5.127, 6.612, 20.881], [3.386, 6.265, 22.824], [8.821, 4.059, 18.31], [-0.118, 8.702, 23.412], [7.456, 0.975, 16.199], [6.924, 0.029, 18.211], [6.876, 8.705, 23.412], [0.648, 5.297, 18.985], [1.645, 4.09, 21.582], [-0.114, 6.261, 22.83], [6.825, 3.175, 20.072], [6.901, 5.076, 21.083], [-0.125, 3.09, 20.153], [10.118, 1.781, 16.898], [1.434, 10.071, 17.754], [5.135, 9.185, 21.552], [3.213, 0.865, 17.927], [6.5, 9.299, 16.537], [0.206, 3.592, 18.055], [8.41, 7.564, 18.865], [5.133, 2.141, 20.48], [1.632, 7.515, 22.692], [6.601, 8.575, 19.077], [6.0, 6.074, 12.041], [-0.059, 0.563, 20.267], [8.639, 6.609, 20.886], [8.63, 9.179, 21.566], [1.732, 7.162, 18.794], [8.752, 2.08, 15.802], [8.073, 4.713, 12.742], [-0.25, 6.348, 15.124], [3.117, 4.182, 14.748], [1.266, 7.899, 11.192], [5.162, 1.462, 14.755], [5.732, 5.064, 14.399], [5.413, 8.629, 14.384], [5.152, 2.212, 11.59]]}, "run_times": ["melt and quench of 2 cells with the learned potential PET-MAD, 64 runs (153 atoms): 1,929 to 5,661 s each on 4 vCPUs (AMD EPYC, Intel Xeon).", "r²SCAN relaxation, 128 runs (153 atoms): 96 to 841 s each on 16 vCPUs (AMD EPYC, Intel Xeon).", "HSE06 single point, 4 runs (153 atoms): 446 to 728 s each on 16 vCPUs (AMD EPYC, Intel Xeon)."]}